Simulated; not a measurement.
{"formula": "Na2CrF8", "space_group": "C2/m", "property": "magnetic ground state among collinear orders", "method": {"name": "r²SCAN", "program": "dft", "known_error": "On insulators without a U in our tests, it told rightly whether a magnet has a net moment or is an antiferromagnet in 124 of 135, missed measured ordered moments by 0.4 μB on average, and gave an order to 9 of 22 that really have none. Its competing phases and elements may have used any of our builds. Put on one zero, their energies agreed within 0.13 meV per atom in nine of ten, but about one magnetic run in fifty ended in another state."}, "notes": ["The moments are spins alone, and a site's is that within a sphere whose radius is about 0.4 of its atom's shortest bond.", "A label such as F1 counts that element's sites, in the structure's order."], "caution": "Some of these results are doubtful; see the notes after them.", "values": {"magnetic_order": "ferrimagnetic", "kind_of_order_is_decided_in_this_method": false, "net_moment_μB_per_formula_unit": 0.0, "site_moments_μB": {"Cr": 0.85, "F1": -0.04, "F2": -0.49}, "list_of_orders": [{"order": "parallel spins on Cr with F2 opposed", "energy_meV_per_magnetic_atom": 0}, {"order": "spins opposed in none of the Cr–Cr pairs at 4.62 Å and all at 5.96 Å, with other directions of the spins on F (a net 0.0 μB per formula unit)", "energy_meV_per_magnetic_atom": 0.5}, {"order": "spins opposed in none of the Cr–Cr pairs at 4.62 Å and half at 5.96 Å", "energy_meV_per_magnetic_atom": 1.1}, {"order": "spins opposed in none of the Cr–Cr pairs at 4.62 Å and all at 5.96 Å, with other directions of the spins on F (a net 1.0 μB per formula unit)", "energy_meV_per_magnetic_atom": 1.2}, {"order": "spins opposed in all of the Cr–Cr pairs at 4.62 Å and none at 5.96 Å", "energy_meV_per_magnetic_atom": 1.9}]}, "structure": {"cell": {"a": 9.566, "b": 7.096, "c": 4.623, "beta": 113.71}, "sites": [["Na", "4i", 0.3327, 0, 0.667], ["Cr", "2a", 0, 0, 0], ["F", "4i", 0.116, 0, 0.793], ["F", "4i", 0.4211, 0, 0.2792], ["F", "8j", 0.12, 0.1759, 0.2561]], "relaxed_in": "r²SCAN", "starting_structure": "a calculated one from the Alexandria database"}, "ground_state": {"method": "r²SCAN", "program": "dft", "energy_above_hull_meV_per_atom": 25}, "notes_on_the_results": {"notes": ["By their coarse meshes of k-points, the list's energies can be several meV off.", "The magnetic order is undecided, since the lowest states are too close to rank with confidence. One of them has opposed spins and no net moment, and the values are for another.", "This is the lowest state found from 31 collinear starts. The list's distances and energies, per Cr, are from rougher runs with fewer k-points, on one structure close to the final one. In the rougher runs, an opposed order at +1.9 meV per Cr has a gap in r²SCAN that is 0.12 eV wider than parallel spins'. Spins are opposed in all of the contacts between its F₂ radicals and their nearest Cr atoms, at 3.70 Å. In the list, each spin on F was started as it lies to its nearest metal spin in this state, unless it has other directions. The list leaves out further states.", "Without a U, the gap in r²SCAN of a compound with moments on an open d shell can be several times too narrow."]}}